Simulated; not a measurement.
{"formula": "GeOSe", "space_group": "Cc", "property": "effective masses", "method": {"name": "r²SCAN without spin–orbit coupling or phonons, as the bare bands' conductivity masses, averaged over each edge's carriers at 300 K", "program": "The DFT code and BoltzTraP2 26.3.1", "known_error": "In our tests against HSE06 with spin–orbit coupling, r²SCAN's mean masses were 8% off for the electrons of 12 semiconductors and 13% off for the holes of nine, which were mostly too light."}, "notes": ["A carrier's mass is the harmonic mean over directions.", "The distance to the next band is the least at one k-point, among the states within 0.1 eV of the edge.", "Coordinates of k are in the reciprocal axes of the conventional cell.", "The remaining notes are on the crystal's structure and ground state.", "The gap in r²SCAN is typically 20 to 30% too narrow, by our tests."], "values": {"electron_mass_mₑ": 0.46, "electron_masses_by_direction_mₑ": {"along b": 0.42, "at 11° from c": 0.44, "at 11° from the normal to the bc plane": 0.55}, "electron_density_of_states_mass_mₑ": 0.44, "effective_density_of_conduction_states_at_300_K_per_cm3": 7.4e+18, "conduction_bottom_at": "Γ", "distance_to_the_next_conduction_band_eV": 2.15, "hole_mass_mₑ": 1.2, "hole_masses_by_direction_mₑ": {"at 5° from the normal to the ab plane": 0.85, "along b": 1.1, "at 5° from a": 2.2}, "hole_density_of_states_mass_mₑ": 1.2, "effective_density_of_valence_states_at_300_K_per_cm3": 3.2e+19, "valence_top_at": "zone-boundary point k = (0, 1, 0)", "distance_to_the_next_valence_band_eV": 0.98}, "structure": {"cell": {"a": 7.622, "b": 8.489, "c": 5.166, "beta": 126.58}, "sites": [["Ge", "4a", 0, 0.1114, 0], ["O", "4a", 0.0759, 0.0572, 0.7496], ["Se", "4a", 0.1181, 0.3605, 0.2353]], "relaxed_in": "r²SCAN", "starting_structure": "a calculated one from the Alexandria database"}, "ground_state": {"method": "r²SCAN", "program": "dft", "energy_above_hull_meV_per_atom": 122, "magnetic_order": "none"}, "notes_on_the_results": {"notes": ["The remaining notes are on the crystal's structure and ground state.", "Another structure of this formula, one from Alexandria in space group P2_1/c, whose strongest bonds, judged by their lengths, form layers, lies 48 meV per atom below the crystal."]}, "run_times": {"this_property": ["r²SCAN single point with band energies, 2 runs (6 atoms, 75 k-points): 8 s (bands at 116 k-points) and 11 s (bands at 263 k-points) on 4 vCPUs (AMD EPYC).", "r²SCAN single point with band energies, 3 runs (6 atoms, 75 k-points): from 10 s (bands at 296 k-points) to 10 s (bands at 320 k-points) on 16 vCPUs (AMD EPYC), summing to 30 s.", "BoltzTraP2, band interpolation and Boltzmann transport (6 atoms, 2 bands, 635 irreducible k-points): 9 s on 4 vCPUs (AMD EPYC).", "Together these used 9.9 vCPU-minutes."]}}